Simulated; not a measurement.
{"formula": "Sc10As3Se3", "space_group": "P-62m", "property": "electric field gradients and quadrupole couplings", "method": {"name": "r²SCAN", "program": "dft", "known_error": "In our tests on 74 crystals, none a known magnet or with a U, 83 quadrupole couplings lay typically 10% from the measured ones, but small ones can be far off, and in four salts with nearly degenerate d orbitals Fe's Mössbauer splittings were mostly 1.6 to 3 times too large."}, "notes": ["The gradients are for atoms at rest. Vzz is the tensor's principal value of largest size. A coupling is the size of eQVzz/h, for the isotope's tabulated quadrupole moment Q (Stone, IAEA, INDC(NDS)-0833, 2021). A site's number counts its element's sites in the structure's order.", "The gradients are those of the magnetic state, whose order, uneven filling of the orbitals or slight distortion can give a site a gradient or an asymmetry that the structure's symmetry forbids. Where it makes a site's atoms differ, the largest is given. An NQR line leaves out the hyperfine field of that order, which would split it."], "caution": "Some of these results are doubtful; see the notes after them.", "structure": {"cell": {"a": 8, "c": 5.571}, "sites": [["Sc", "3f", 0.2537, 0, 0], ["Sc", "3g", 0.7456, 0, 0.5], ["Sc", "4h", "1/3", "2/3", 0.249], ["As", "3f", 0.6178, 0, 0], ["Se", "3g", 0.3802, 0, 0.5]], "relaxed_in": "r²SCAN", "starting_structure": "a calculated one from the Alexandria database"}, "values": {"sites": {"Sc1": {"Vzz_1e21_V_per_m2": -4.09, "asymmetry": 0.95, "isotope": "45Sc", "quadrupole_coupling_size_MHz": 21.7, "highest_NQR_line_MHz": 4.2}, "Sc2": {"Vzz_1e21_V_per_m2": -2.05, "asymmetry": 0.1, "isotope": "45Sc", "quadrupole_coupling_size_MHz": 10.9, "highest_NQR_line_MHz": 2.34}, "Sc3": {"Vzz_1e21_V_per_m2": 1.66, "asymmetry": 0.0, "isotope": "45Sc", "quadrupole_coupling_size_MHz": 8.85, "highest_NQR_line_MHz": 1.9}, "As": {"Vzz_1e21_V_per_m2": 2.64, "asymmetry": 0.06, "Vzz_axis": "along c", "isotope": "75As", "quadrupole_coupling_size_MHz": 19.8, "highest_NQR_line_MHz": 9.92}, "Se": {"Vzz_1e21_V_per_m2": -1.21, "asymmetry": 0.77}}}, "ground_state": {"method": "r²SCAN", "program": "dft", "energy_above_hull_meV_per_atom": 105, "magnetic_order": "antiferromagnetic"}, "notes_on_the_results": {"notes": ["By Löwdin's projections, As's p orbital along the axis of Vzz holds 1.37 electrons, and the two across it 1.38 each on average. These counts move charge from anions to cations, so they compare only between sites with like neighbours, and to about 0.03 electron. In our tests an imbalance of under 0.2 electron followed the gradient poorly.", "At Sc1, Sc2, Sc3 and Se, a coarser mesh of k-points may change the gradient by up to a quarter, or by 0.04 × 10²¹ V/m² where it is small.", "Where the asymmetry is near 1, Vzz's sign and axis say little.", "The remaining notes are on the crystal's structure and ground state.", "DFT often gives a metal weak moments that the real one lacks, so this one's may not be real."]}, "run_times": {"this_property": ["r²SCAN single point with electric field gradients, 2 runs (32 atoms, spin-polarised): 79 s (108 k-points) and 2.0 min (245 k-points) on 16 vCPUs (AMD EPYC).", "r²SCAN single point (32 atoms, 240 k-points, spin-polarised): 2.4 min on 16 vCPUs (AMD EPYC).", "Together these used 91 vCPU-minutes."]}}